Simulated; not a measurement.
{"formula": "Co(O2)F4", "space_group": "P-1", "property": "orbital make-up of the electronic states", "method": {"name": "r²SCAN+U+rVV10 (U = 2.3 eV on Co), with Löwdin's projections of the states", "program": "our DFT code", "known_error": "In our tests on eleven compounds of Cr to Ni, VASP's U, which acts on other orbitals than our DFT code's, gave the d states 1 to 9 points more of the valence edge, in one made the lowest empty state another band's, and moved the d states' centre up by up to 0.4 eV and the anion's p down by up to 0.6 in the five where those were compared, while another choice of orbitals often changes a share by 10 to 60% of itself."}, "notes": ["Our DFT code projects the states on free atoms' orbitals, made orthogonal by Löwdin's method, and our own script averages over energy, so counts and shares are approximate.", "A shell's centre is the mean energy of the middle 80% of its filled states, over all its element's atoms, and its marks are the means around their 10% and 90% points. Its count includes its share of the bonds, so a formally empty shell has one too.", "What a shell has below the lowest energy that is counted, as in the 2s bands of N, O and F, is left out, so its count can be short.", "Energies are from the Fermi level, and states are counted down to −12 eV. A shell may have gaps between its marks, so its centre is a mean and needn't be a level. Weight in a distant band can pull a mark far out, and the centre too.", "The U lowers the filled states of the shell that it acts on and raises the empty ones, so these figures depend on its size.", "Densities of states are of both spins, and are converged to about 5%, except beside narrow peaks and in dips. Those at the Fermi level are averaged over about 0.1 eV, so beside a steep edge they take in its tail.", "The rest of the states lies in shells that aren't named, such as most elements' outer s, or in no orbital, as between the atoms. Most metals' empty p shells aren't projected on, so their neighbours' counts and shares take in part of that weight.", "The remaining notes are on the crystal's structure and ground state.", "r²SCAN+U+rVV10 can choose the wrong magnetic order, or give one to a crystal that really has none."], "caution": "The crystal's structure or ground state is in some doubt; see the notes after the results.", "structure": {"cell": {"a": 3.004, "b": 4.834, "c": 6.182, "alpha": 90.49, "beta": 96.51, "gamma": 104.91}, "sites": [["Co", "1a", 0, 0, 0], ["O", "2i", 0.4122, 0.3828, 0.4696], ["F", "2i", 0.0024, 0.1494, 0.7422], ["F", "2i", 0.3746, 0.7539, 0.9088]], "relaxed_in": "r²SCAN+U+rVV10 (U = 2.3 eV on Co)", "starting_structure": "a calculated one from the Alexandria database"}, "values": {"filled_shells": {"Co 3d": {"electrons_per_atom": 6.6, "centre_eV": -4.97, "lower_mark_eV": -6.9, "upper_mark_eV": -1.4}, "O 2p": {"electrons_per_atom": 3.5, "centre_eV": -6.38, "lower_mark_eV": -8.7, "upper_mark_eV": -0.7}, "F 2p": {"electrons_per_atom": 5.6, "centre_eV": -2.76, "lower_mark_eV": -5.1, "upper_mark_eV": -1.4}}, "states_at_the_fermi_level_per_eV_per_atom": 0.19, "mean_states_per_eV_per_atom_in_ranges_from_the_fermi_level": {"−1.5 to 0 eV": 0.42, "−0.3 to 0 eV": 0.23, "0 to 0.3 eV": 0.28, "0 to 1.5 eV": 0.095}, "shares_at_the_fermi_level_percent": {"O 2p": 46, "F 2p": 38, "Co 3d": 15, "the rest": 1}, "states_at_the_fermi_level_per_eV_per_atom_of_its_element": {"Co 3d": 0.21, "O 2p": 0.31, "F 2p": 0.13}}, "ground_state": {"method": "r²SCAN+U+rVV10", "program": "our DFT code", "energy_above_hull_meV_per_atom": 0, "magnetic_order": "antiferromagnetic", "kind_of_order_is_decided_in_this_method": false}, "notes_on_the_results": {"notes": ["Within 1.5 eV of the Fermi level the density of states, per eV and atom and averaged over about 0.1 eV, is highest (1.52) at the lower end of that range. Unaveraged, it is under 0.002, as in a gap or a very light band, from about +0.57 to +1.52 eV.", "The remaining notes are on the crystal's structure and ground state.", "The magnetic order is undecided, since the lowest states are too close to rank with confidence.", "The electrons with a U may settle in several states, and this is the lowest that a search found in this cell.", "The crystal's O₂ or O₃ groups have unpaired electrons, which r²SCAN+U+rVV10 spreads into a band. The superoxides of K, Rb and Cs are really insulators (Kováčik et al., 2012, arXiv:1206.1423), and this crystal may well be one too."]}, "run_times": {"this_property": ["Our DFT code, r²SCAN+U+rVV10 single point with density of states (14 atoms, 336 k-points, 1,848-point k-mesh for the density of states, spin-polarised): 82 s on 16 vCPUs (AMD EPYC)."]}}